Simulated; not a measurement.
{"formula": "RhPt3Zn", "space_group": "Cmcm", "property": "Bader charges", "method": {"name": "r²SCAN, with Bader's analysis of the density", "program": "our DFT code", "known_error": "In our tests on over 100 crystals, our DFT code's and VASP's mean charges of an element differed by 0.01 e in the median, and by about 0.3 e at most, in perchlorates, where our DFT code's match a calculation with all the electrons."}, "notes": ["Sites are numbered by element in the order of the structure's list, and are given only where an element's atoms differ by 0.05 e or more.", "A Bader charge is not an oxidation state: in a salt it's usually smaller, and in an alloy it also counts how the atoms share the space.", "Our own script averages the atoms' charges, and gives any maximum of the density on a bond between two like atoms of a non-metal or metalloid to those atoms.", "Electrons between the atoms, as in an electride, count as an atom's unless the density has a maximum there.", "The values leave out spin–orbit coupling."], "values": {"mean_charges_e": {"Rh": 0.07, "Pt": -0.27, "Zn": 0.73}, "charges_of_unlike_sites_e": {"Pt1": -0.21, "Pt2": -0.38, "Pt3": -0.21}, "mean_basin_volumes_Å3": {"Rh": 14.2, "Pt": 16.3, "Zn": 9.8}}, "structure": {"cell": {"a": 3.865, "b": 19.476, "c": 3.874}, "sites": [["Rh", "4c", 0, 0.1514, 0.25], ["Pt", "4c", 0, 0.5545, 0.25], ["Pt", "4c", 0, 0.7484, 0.25], ["Pt", "4c", 0, 0.9483, 0.25], ["Zn", "4c", 0, 0.3505, 0.25]], "relaxed_in": "r²SCAN", "starting_structure": "a calculated one from the Alexandria database"}, "ground_state": {"method": "r²SCAN", "program": "our DFT code", "energy_above_hull_meV_per_atom": 26, "magnetic_order": "none"}, "run_times": {"this_property": ["Our DFT code, r²SCAN single point with Bader charges (10 atoms, 640 k-points): 45 s on 4 vCPUs (AMD EPYC)."]}}